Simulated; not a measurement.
{"formula": "Mn2Se2S", "space_group": "R-3m", "property": "one free layer's structure and bands, and the energy to peel it off the crystal", "method": {"name": "r²SCAN+rVV10", "program": "dft", "known_error": "Layers with moments or a Hubbard U are all but untested against measurement, and in our tests of r²SCAN+rVV10 on others its exfoliation energies lay within the wide scatter of measurements for three crystals and 35% under the one measurement for a fourth, and of gapless layers only graphene has been compared, whose work function it put 0.3 eV too low."}, "notes": ["The layer's values leave out spin–orbit coupling.", "The free layer keeps the order of spins that it has within the crystal, and no other was tried.", "r²SCAN can give a metal moments that the real one lacks, so the layer's may be false, and so may the bands that it has with them.", "The shortest contact between the crystal's layers is Se–Se.", "The layer was relaxed with about 14 Å of vacuum between its images, keeping its symmetry, and wasn't tested for distortions or unstable vibrations. Its cell is converged to about 0.3% by its stress, with any steps made between relaxations in fixed cells.", "The space group and the ground state are the bulk crystal's, as are the sizes of the errors in the later notes, though their warnings about the method hold for the layer too.", "The remaining notes are on the crystal's structure and ground state.", "Without a U, r²SCAN+rVV10 can turn an insulating sulfide or selenide with moments into a metal, as r²SCAN did GaV₄S₈ in our tests, though most such metals had no gap in HSE06 either.", "r²SCAN+rVV10 can give a metal moments that are too large, or that the real one lacks, and can choose the wrong order.", "r²SCAN's large moments on Mn made several metals' volumes over 5% too large in our tests."], "caution": "The crystal's structure or ground state is in some doubt; see the notes after the results.", "values": {"exfoliation_energy_meV_per_Å2": 22.7, "exfoliation_energy_meV_per_atom": 50, "layer_band_gap_eV": 0.0, "layer_states_at_fermi_level_per_eV_per_atom": 0.27, "layer_gap_of_one_spin_eV": 1.21, "layer_work_function_eV": 5.66, "layer_magnetic_order": "ferromagnetic", "layer_net_moment_μB_per_formula_unit": 8.0, "layer_thickness_between_outermost_nuclei_Å": 5.91, "layer_strain_when_freed_percent": -0.5, "layer_spacing_in_the_crystal_Å": 8.91, "shortest_contact_between_layers_Å": 3.67}, "structure": {"free_layer": {"layer_group_in_its_standard_setting": "p-3m1", "cell": {"a": 3.559, "b": 3.559, "gamma": 120.0}, "columns": ["element", "x", "y", "height_Å", "moment_within_its_sphere_μB"], "atoms": [["Mn", 0.6667, 0.3333, -1.554, 3.89], ["Mn", 0.3333, 0.6667, 1.554, 3.89], ["Se", 0.3333, 0.6667, -2.954, -0.14], ["Se", 0.6667, 0.3333, 2.954, -0.14], ["S", 0.0, 0.0, 0.0, -0.01]], "relaxed_in": "r²SCAN+rVV10"}, "bulk_crystal": {"cell": {"a": 3.576, "c": 26.715}, "sites": [["Mn", "6c", 0, 0, 0.3912], ["Se", "6c", 0, 0, 0.2235], ["S", "3a", 0, 0, 0]], "relaxed_in": "r²SCAN+rVV10", "starting_structure": "a calculated one from the Alexandria database"}}, "ground_state": {"method": "r²SCAN+rVV10", "program": "dft", "energy_above_hull_meV_per_atom": 55, "magnetic_order": "ferromagnetic"}, "notes_on_the_results": {"notes": ["The layer is a half-metal, whose Fermi level lies in the gap of one spin.", "The remaining notes are on the crystal's structure and ground state.", "The Mn ions lie on a symmetry axis and, by a rough count from the net moment, may have their d level partly filled, and no run started from a Jahn–Teller distortion that alternates from ion to ion. So r²SCAN+rVV10 could have missed a gap that needs such a distortion, or an order of the orbitals or charges."]}, "run_times": {"this_property": ["r²SCAN+rVV10 single point, 5 runs (5 atoms, 2,048 k-points, spin-polarised): 12 to 38 s each on 16 vCPUs (AMD EPYC), summing to 1.9 min.", "r²SCAN+rVV10 single point, 2 runs (5 atoms, 256 k-points, spin-polarised, cell with vacuum): 13 to 15 s each on 4 vCPUs (AMD EPYC).", "r²SCAN+rVV10 relaxation in a fixed cell, 3 runs (5 atoms, 256 k-points, spin-polarised, cell with vacuum): from 9 s (3 steps) to 11 s (4 steps) on 16 vCPUs (AMD EPYC), summing to 30 s.", "r²SCAN+rVV10 single point with band energies (5 atoms, 256 k-points, bands at 115 k-points, spin-polarised, cell with vacuum): 13 s on 16 vCPUs (AMD EPYC).", "r²SCAN+rVV10 single point with band energies (5 atoms, 256 k-points, bands at 29 k-points, spin-polarised, cell with vacuum): 20 s on 4 vCPUs (AMD EPYC).", "Together these used 45 vCPU-minutes."]}}